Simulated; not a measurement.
{"series": "On surfaces of ZrF₄, a metal atom takes 2 H in exchange for the surface's halide", "what_changes": "the face or the site", "about": "These values are gathered from the members' own records, and the series may have further members that aren't given here. A pair of members is compared in the methods that have both. The methods disagree on it if two put it in opposite orders, each by more than any stated margin, and it's otherwise too close to tell if one is within that margin. Signs are counted likewise. A percentage is null where the mean size is within the margin. Agreement between methods doesn't show that they're right.", "quantities": [{"quantity": "the energy to take up the last ligand from its acid, in eV", "methods_and_checks": ["A model of a step in thermal atomic layer etching. Materials and reagents are varied systematically, so this pair needn't be a known or workable etch. Each value is the energy of its equation's right side less the left, so a large positive one is a very unfavourable step. What isn't in square brackets is a gas. Each gas is the one written molecule, though some would condense or form dimers, as those of Al and Ga do strongly. Plane-wave PAW DFT, with no zero-point terms. Learned potentials proposed the structures, r²SCAN+rVV10 converged them, and any other method is a single point on those. RPBE has no dispersion term, so can put a state that dispersion binds, as it does a large adsorbed molecule, far too high. This sort missed our check against the temperatures at which chlorosilanes and TiCl₄ begin to etch fluoride powders, which tests only an order. Over 17 cases, the energy of an atom's whole removal from one flat face in r²SCAN+rVV10 put 28 of 38 like pairs (74%) in the measured order, where the mark was 75% and chance gives 50%. Those cases rest on seven slabs, and no other ligand or sort of surface was tested. With two or more ligands on the atom, one search alone can miss a far lower form. "], "members": [{"member": "amorphous ZrF₄", "note": "[Zr with 1 H] + H₂ → [Zr with 2 H] + HF. With 1 H, 1 H lies under the surface, and no way there was calculated. So that state's energy isn't that of binding on top. With 2 H, a form with a ligand on a neighbouring atom may lie lower. With 2 H, 2 H lie under the surface, and no way there was calculated. So that state's energy isn't that of binding on top. Its own record lists a doubt.", "r²SCAN+rVV10": 2.06, "HSE06-D3(BJ)": 1.75, "rev-vdW-DF2": 1.89, "ωB97M-V": 1.98}, {"member": "β-ZrF₄(-111)", "note": "[Zr with 1 H] + H₂ → [Zr with 2 H] + HF. With 1 H, 1 H lies under the surface, and no way there was calculated. So that state's energy isn't that of binding on top. With 1 H, the Zr atom has moved 3.0 Å from its site. With 2 H, a form with a ligand on a neighbouring atom may lie lower. With 2 H, 1 H lies under the surface, and no way there was calculated. So that state's energy isn't that of binding on top. With 2 H, the Zr atom has moved 3.1 Å from its site.", "r²SCAN+rVV10": 1.89, "HSE06-D3(BJ)": 1.58, "rev-vdW-DF2": 1.73, "RPBE": 1.46, "ωB97M-V": 1.83}, {"member": "β-ZrF₄(100)", "note": "[Zr with 1 H] + H₂ → [Zr with 2 H] + HF. With 1 H, 1 H lies under the surface, and no way there was calculated. So that state's energy isn't that of binding on top. With 2 H, a form with a ligand on a neighbouring atom may lie lower. With 2 H, 1 H lies under the surface, and no way there was calculated. So that state's energy isn't that of binding on top.", "r²SCAN+rVV10": 2.26, "HSE06-D3(BJ)": 2.03, "rev-vdW-DF2": 2.18, "RPBE": 2.04, "ωB97M-V": 2.13}, {"member": "β-ZrF₄(100) with one added ZrF₄ unit", "note": "[Zr with 1 H] + H₂ → [Zr with 2 H] + HF. It starts from a rebuilt surface, 0.06 eV below the prepared one in r²SCAN+rVV10, in which the Zr atom has 6 F as neighbours. HSE06-D3(BJ), rev-vdW-DF2 and above all RPBE put the prepared surface below the rebuilt one, which shifts their values wherever only one side is rebuilt. With 1 H, 1 H lies under the surface, and no way there was calculated. So that state's energy isn't that of binding on top. With 2 H, a form with a ligand on a neighbouring atom may lie lower. With 2 H, the Zr atom has moved 2.8 Å from its place in the rebuilt surface.", "r²SCAN+rVV10": 1.96, "HSE06-D3(BJ)": 1.64, "rev-vdW-DF2": 1.74, "ωB97M-V": 1.93}]}, {"quantity": "the energy for the atom to leave with its ligands, in eV", "methods_and_checks": ["A model of a step in thermal atomic layer etching. Materials and reagents are varied systematically, so this pair needn't be a known or workable etch. Each value is the energy of its equation's right side less the left, so a large positive one is a very unfavourable step. What isn't in square brackets is a gas. Each gas is the one written molecule, though some would condense or form dimers, as those of Al and Ga do strongly. Plane-wave PAW DFT, with no zero-point terms. Learned potentials proposed the structures, r²SCAN+rVV10 converged them, and any other method is a single point on those. RPBE has no dispersion term, so can put a state that dispersion binds, as it does a large adsorbed molecule, far too high. This sort missed our check against the temperatures at which chlorosilanes and TiCl₄ begin to etch fluoride powders, which tests only an order. Over 17 cases, the energy of an atom's whole removal from one flat face in r²SCAN+rVV10 put 28 of 38 like pairs (74%) in the measured order, where the mark was 75% and chance gives 50%. Those cases rest on seven slabs, and no other ligand or sort of surface was tested. With two or more ligands on the atom, one search alone can miss a far lower form. "], "members": [{"member": "amorphous ZrF₄", "note": "[Zr with 2 H] → [vacancy] + ZrH₂F₂. With 2 H, a form with a ligand on a neighbouring atom may lie lower. With 2 H, 2 H lie under the surface, and no way there was calculated. So that state's energy isn't that of binding on top. Its own record lists a doubt.", "r²SCAN+rVV10": 3.52, "HSE06-D3(BJ)": 3.4, "rev-vdW-DF2": 3.0, "ωB97M-V": 3.36}, {"member": "β-ZrF₄(-111)", "note": "[Zr with 2 H] → [vacancy] + ZrH₂F₂. With 2 H, a form with a ligand on a neighbouring atom may lie lower. With 2 H, 1 H lies under the surface, and no way there was calculated. So that state's energy isn't that of binding on top. With 2 H, the Zr atom has moved 3.1 Å from its site.", "r²SCAN+rVV10": 3.17, "HSE06-D3(BJ)": 3.01, "rev-vdW-DF2": 2.66, "RPBE": 1.36, "ωB97M-V": 2.92}, {"member": "β-ZrF₄(100)", "note": "[Zr with 2 H] → [vacancy] + ZrH₂F₂. With 2 H, a form with a ligand on a neighbouring atom may lie lower. With 2 H, 1 H lies under the surface, and no way there was calculated. So that state's energy isn't that of binding on top.", "r²SCAN+rVV10": 3.52, "HSE06-D3(BJ)": 3.29, "rev-vdW-DF2": 2.8, "RPBE": 1.1, "ωB97M-V": 3.5}, {"member": "β-ZrF₄(100) with one added ZrF₄ unit", "note": "[Zr with 2 H] → [vacancy] + ZrH₂F₂. It starts from a rebuilt surface, 0.06 eV below the prepared one in r²SCAN+rVV10, in which the Zr atom has 6 F as neighbours. HSE06-D3(BJ), rev-vdW-DF2 and above all RPBE put the prepared surface below the rebuilt one, which shifts their values wherever only one side is rebuilt. With 2 H, a form with a ligand on a neighbouring atom may lie lower. With 2 H, the Zr atom has moved 2.8 Å from its place in the rebuilt surface.", "r²SCAN+rVV10": 2.66, "HSE06-D3(BJ)": 2.37, "rev-vdW-DF2": 2.07, "RPBE": 0.55, "ωB97M-V": 2.48}]}, {"quantity": "the energy of the whole removal from this site, in eV", "methods_and_checks": ["A model of a step in thermal atomic layer etching. Materials and reagents are varied systematically, so this pair needn't be a known or workable etch. Each value is the energy of its equation's right side less the left, so a large positive one is a very unfavourable step. What isn't in square brackets is a gas. Each gas is the one written molecule, though some would condense or form dimers, as those of Al and Ga do strongly. Plane-wave PAW DFT, with no zero-point terms. Learned potentials proposed the structures, r²SCAN+rVV10 converged them, and any other method is a single point on those. RPBE has no dispersion term, so can put a state that dispersion binds, as it does a large adsorbed molecule, far too high. This sort missed our check against the temperatures at which chlorosilanes and TiCl₄ begin to etch fluoride powders, which tests only an order. Over 17 cases, the energy of an atom's whole removal from one flat face in r²SCAN+rVV10 put 28 of 38 like pairs (74%) in the measured order, where the mark was 75% and chance gives 50%. Those cases rest on seven slabs, and no other ligand or sort of surface was tested. With two or more ligands on the atom, one search alone can miss a far lower form. "], "members": [{"member": "amorphous ZrF₄", "note": "[surface] + 2 H₂ → [vacancy] + ZrH₂F₂ + 2 HF. Its own record lists a doubt.", "r²SCAN+rVV10": 7.6, "HSE06-D3(BJ)": 6.99, "rev-vdW-DF2": 6.94, "ωB97M-V": 7.34}, {"member": "β-ZrF₄(-111)", "note": "[surface] + 2 H₂ → [vacancy] + ZrH₂F₂ + 2 HF.", "r²SCAN+rVV10": 7.37, "HSE06-D3(BJ)": 6.67, "rev-vdW-DF2": 6.57, "RPBE": 4.87, "ωB97M-V": 7.1}, {"member": "β-ZrF₄(100)", "note": "[surface] + 2 H₂ → [vacancy] + ZrH₂F₂ + 2 HF.", "r²SCAN+rVV10": 8.08, "HSE06-D3(BJ)": 7.35, "rev-vdW-DF2": 7.11, "RPBE": 5.0, "ωB97M-V": 7.85}, {"member": "β-ZrF₄(100) with one added ZrF₄ unit", "note": "[surface] + 2 H₂ → [vacancy] + ZrH₂F₂ + 2 HF. It starts from a rebuilt surface, 0.06 eV below the prepared one in r²SCAN+rVV10, in which the Zr atom has 6 F as neighbours. HSE06-D3(BJ), rev-vdW-DF2 and above all RPBE put the prepared surface below the rebuilt one, which shifts their values wherever only one side is rebuilt.", "r²SCAN+rVV10": 6.73, "HSE06-D3(BJ)": 5.79, "rev-vdW-DF2": 5.76, "ωB97M-V": 6.48}]}, {"quantity": "the energy to take up the last ligand from another reagent, in eV", "methods_and_checks": ["A model of a step in thermal atomic layer etching. Materials and reagents are varied systematically, so this pair needn't be a known or workable etch. Each value is the energy of its equation's right side less the left, so a large positive one is a very unfavourable step. What isn't in square brackets is a gas. Each gas is the one written molecule, though some would condense or form dimers, as those of Al and Ga do strongly. Plane-wave PAW DFT, with no zero-point terms. Learned potentials proposed the structures, r²SCAN+rVV10 converged them, and any other method is a single point on those. RPBE has no dispersion term, so can put a state that dispersion binds, as it does a large adsorbed molecule, far too high. This sort missed our check against the temperatures at which chlorosilanes and TiCl₄ begin to etch fluoride powders, which tests only an order. Over 17 cases, the energy of an atom's whole removal from one flat face in r²SCAN+rVV10 put 28 of 38 like pairs (74%) in the measured order, where the mark was 75% and chance gives 50%. Those cases rest on seven slabs, and no other ligand or sort of surface was tested. With two or more ligands on the atom, one search alone can miss a far lower form. "], "members": [{"member": "amorphous ZrF₄", "note": "[Zr with 1 H] + SiH₄ → [Zr with 2 H] + SiH₃F. With 1 H, 1 H lies under the surface, and no way there was calculated. So that state's energy isn't that of binding on top. With 2 H, a form with a ligand on a neighbouring atom may lie lower. With 2 H, 2 H lie under the surface, and no way there was calculated. So that state's energy isn't that of binding on top. Its own record lists a doubt.", "r²SCAN+rVV10": 0.91, "ωB97M-V": 0.88}, {"member": "β-ZrF₄(-111)", "note": "[Zr with 1 H] + SiH₄ → [Zr with 2 H] + SiH₃F. With 1 H, 1 H lies under the surface, and no way there was calculated. So that state's energy isn't that of binding on top. With 1 H, the Zr atom has moved 3.0 Å from its site. With 2 H, a form with a ligand on a neighbouring atom may lie lower. With 2 H, 1 H lies under the surface, and no way there was calculated. So that state's energy isn't that of binding on top. With 2 H, the Zr atom has moved 3.1 Å from its site.", "r²SCAN+rVV10": 0.73, "rev-vdW-DF2": 0.63, "ωB97M-V": 0.73}, {"member": "β-ZrF₄(100)", "note": "[Zr with 1 H] + SiH₄ → [Zr with 2 H] + SiH₃F. With 1 H, 1 H lies under the surface, and no way there was calculated. So that state's energy isn't that of binding on top. With 2 H, a form with a ligand on a neighbouring atom may lie lower. With 2 H, 1 H lies under the surface, and no way there was calculated. So that state's energy isn't that of binding on top.", "r²SCAN+rVV10": 1.1, "HSE06-D3(BJ)": 1.03, "rev-vdW-DF2": 1.08, "RPBE": 1.07, "ωB97M-V": 1.03}, {"member": "β-ZrF₄(100) with one added ZrF₄ unit", "note": "[Zr with 1 H] + SiH₄ → [Zr with 2 H] + SiH₃F. It starts from a rebuilt surface, 0.06 eV below the prepared one in r²SCAN+rVV10, in which the Zr atom has 6 F as neighbours. HSE06-D3(BJ), rev-vdW-DF2 and above all RPBE put the prepared surface below the rebuilt one, which shifts their values wherever only one side is rebuilt. With 1 H, 1 H lies under the surface, and no way there was calculated. So that state's energy isn't that of binding on top. With 2 H, a form with a ligand on a neighbouring atom may lie lower. With 2 H, the Zr atom has moved 2.8 Å from its place in the rebuilt surface.", "r²SCAN+rVV10": 0.8, "HSE06-D3(BJ)": 0.64, "rev-vdW-DF2": 0.64, "ωB97M-V": 0.83}]}, {"quantity": "the energy of the whole removal from this site by that reagent, in eV", "methods_and_checks": ["A model of a step in thermal atomic layer etching. Materials and reagents are varied systematically, so this pair needn't be a known or workable etch. Each value is the energy of its equation's right side less the left, so a large positive one is a very unfavourable step. What isn't in square brackets is a gas. Each gas is the one written molecule, though some would condense or form dimers, as those of Al and Ga do strongly. Plane-wave PAW DFT, with no zero-point terms. Learned potentials proposed the structures, r²SCAN+rVV10 converged them, and any other method is a single point on those. RPBE has no dispersion term, so can put a state that dispersion binds, as it does a large adsorbed molecule, far too high. This sort missed our check against the temperatures at which chlorosilanes and TiCl₄ begin to etch fluoride powders, which tests only an order. Over 17 cases, the energy of an atom's whole removal from one flat face in r²SCAN+rVV10 put 28 of 38 like pairs (74%) in the measured order, where the mark was 75% and chance gives 50%. Those cases rest on seven slabs, and no other ligand or sort of surface was tested. With two or more ligands on the atom, one search alone can miss a far lower form. "], "members": [{"member": "amorphous ZrF₄", "note": "[surface] + 2 SiH₄ → [vacancy] + ZrH₂F₂ + 2 SiH₃F. Its own record lists a doubt.", "r²SCAN+rVV10": 5.29, "HSE06-D3(BJ)": 4.99, "rev-vdW-DF2": 4.74, "ωB97M-V": 5.13}, {"member": "β-ZrF₄(-111)", "note": "[surface] + 2 SiH₄ → [vacancy] + ZrH₂F₂ + 2 SiH₃F.", "r²SCAN+rVV10": 5.06, "HSE06-D3(BJ)": 4.67, "rev-vdW-DF2": 4.37, "RPBE": 2.92, "ωB97M-V": 4.9}, {"member": "β-ZrF₄(100)", "note": "[surface] + 2 SiH₄ → [vacancy] + ZrH₂F₂ + 2 SiH₃F.", "r²SCAN+rVV10": 5.77, "HSE06-D3(BJ)": 5.36, "rev-vdW-DF2": 4.91, "RPBE": 3.05, "ωB97M-V": 5.65}, {"member": "β-ZrF₄(100) with one added ZrF₄ unit", "note": "[surface] + 2 SiH₄ → [vacancy] + ZrH₂F₂ + 2 SiH₃F. It starts from a rebuilt surface, 0.06 eV below the prepared one in r²SCAN+rVV10, in which the Zr atom has 6 F as neighbours. HSE06-D3(BJ), rev-vdW-DF2 and above all RPBE put the prepared surface below the rebuilt one, which shifts their values wherever only one side is rebuilt.", "r²SCAN+rVV10": 4.41, "HSE06-D3(BJ)": 3.79, "rev-vdW-DF2": 3.56, "ωB97M-V": 4.27}]}]}